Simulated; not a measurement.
{"formula": "ZrNb2", "space_group": "P6_3/mmc", "property": "orbital make-up of the electronic states", "method": {"name": "r²SCAN, with Löwdin's projections of the states", "program": "our DFT code", "known_error": "In our tests on 61 crystals, our DFT code and VASP agreed within 0.05 eV on a centre and 1 point on a share nine times in ten, but another choice of orbitals often changes a share by 10 to 60% of itself, and typically moves a centre by 0.1 eV, or by 0.3 for an early metal's d and 0.7 for a metal's p."}, "notes": ["Our DFT code projects the states on free atoms' orbitals, made orthogonal by Löwdin's method, and our own script averages over energy, so counts and shares are approximate.", "A shell's centre is the mean energy of the middle 80% of its filled states, over all its element's atoms, and its marks are the means around their 10% and 90% points. Its count includes its share of the bonds, so a formally empty shell has one too.", "Energies are from the Fermi level, and states are counted down to −17 eV. A shell may have gaps between its marks, so its centre is a mean and needn't be a level. Weight in a distant band can pull a mark far out, and the centre too.", "Densities of states are of both spins, and are converged to about 5%, except beside narrow peaks and in dips. Those at the Fermi level are averaged over about 0.1 eV, so beside a steep edge they take in its tail.", "The rest of the states lies in shells that aren't named, such as most elements' outer s, or in no orbital, as between the atoms. Most metals' empty p shells aren't projected on, so their neighbours' counts and shares take in part of that weight."], "structure": {"cell": {"a": 5.579, "c": 8.922}, "sites": [["Zr", "4f", "1/3", "2/3", 0.0634], ["Nb", "2a", 0, 0, 0], ["Nb", "6h", 0.8287, 0.6574, 0.25]], "relaxed_in": "r²SCAN", "starting_structure": "a calculated one from the Open Quantum Materials Database"}, "values": {"filled_shells": {"Zr 4d": {"electrons_per_atom": 2.9, "centre_eV": -1.16, "lower_mark_eV": -2.8, "upper_mark_eV": -0.2}, "Nb 4d": {"electrons_per_atom": 4.3, "centre_eV": -1.56, "lower_mark_eV": -3.1, "upper_mark_eV": -0.4}}, "states_at_the_fermi_level_per_eV_per_atom": 1.36, "mean_states_per_eV_per_atom_in_ranges_from_the_fermi_level": {"−1.5 to 0 eV": 1.58, "−0.3 to 0 eV": 1.5, "0 to 0.3 eV": 1.11, "0 to 1.5 eV": 0.75}, "shares_at_the_fermi_level_percent": {"Nb 4d": 51, "Zr 4d": 33, "the rest": 16}, "states_at_the_fermi_level_per_eV_per_atom_of_its_element": {"Zr 4d": 1.34, "Nb 4d": 1.04}}, "ground_state": {"method": "r²SCAN", "program": "our DFT code", "energy_above_hull_meV_per_atom": 26, "magnetic_order": "none"}, "notes_on_the_results": {"notes": ["Within 1.5 eV of the Fermi level the density of states, per eV and atom and averaged over about 0.1 eV, is highest (1.82) at −0.45 eV. It stays above half of that from −1.88 to +0.28 eV, which reaches beyond those 1.5 eV. Within 1.5 eV of the Fermi level it is lowest (0.45) at +0.65 eV."]}, "run_times": {"this_property": ["Our DFT code, r²SCAN single point with density of states (12 atoms, 256 k-points, 1,568-point k-mesh for the density of states): 17 s on 16 vCPUs (AMD EPYC)."]}}